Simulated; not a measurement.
{"formula": "SrIrCuAl5", "space_group": "Imm2", "property": "plasma frequency and Fermi velocity", "method": {"name": "r²SCAN", "program": "The DFT code and BoltzTraP2 26.3.1", "known_error": "In our tests on 28 metals, its plasma frequencies missed the measured ones by 13% in the median and were mostly too high, most of all in the magnets Fe and FeSn, at 1.7 and 2.6 times the measured."}, "notes": ["BoltzTraP2 interpolated the bands from 244 irreducible k-points. The sums over the Fermi surface are at 300 K, without spin–orbit coupling. The plasma frequency is Drude's, unscreened. All electrons are taken to have one mean free path λ, which isn't calculated. Correlations that make electrons heavier are left out."], "values": {"plasma_frequency_eV": 4.41, "rms_fermi_velocity_1e5_m_per_s": 7.08, "resistivity_times_mean_free_path_1e-16_ohm_m2": 19.5, "lowest_plasma_frequency_eV": 3.79, "highest_plasma_frequency_eV": 5.32, "resistivity_times_mean_free_path_along_best_axis_1e-16_ohm_m2": 13.8, "resistivity_times_mean_free_path_along_worst_axis_1e-16_ohm_m2": 24.5}, "structure": {"cell": {"a": 4.056, "b": 7.252, "c": 9.987}, "sites": [["Sr", "2a", 0, 0, 0], ["Ir", "2b", 0, 0.5, 0.2292], ["Cu", "2b", 0, 0.5, 0.7558], ["Al", "2b", 0, 0.5, 0.9903], ["Al", "4d", 0, 0.1873, 0.6581], ["Al", "4d", 0, 0.1885, 0.3392]], "relaxed_in": "r²SCAN", "starting_structure": "a calculated one from the Open Quantum Materials Database"}, "ground_state": {"method": "r²SCAN", "program": "dft", "energy_above_hull_meV_per_atom": 15, "magnetic_order": "none"}, "notes_on_the_results": {"notes": ["The plasma frequency is 5.32 eV along a, 3.96 along c and 3.79 along b, with a root mean square of 4.41. On their own k-mesh, these sums have 0.27 states per eV and atom at the Fermi level.", "The resistivity times λ is 13.8 × 10⁻¹⁶ Ω m² along a, 24.5 along b and 24.5 along c, with a harmonic mean of 19.5."]}, "run_times": {"this_property": ["r²SCAN single point with band energies (8 atoms, 288 k-points, bands at 98 k-points): 21 s on 4 vCPUs (AMD EPYC).", "r²SCAN single point with band energies, 2 runs (8 atoms, 288 k-points): 11 s (bands at 244 k-points) and 17 s (bands at 320 k-points) on 16 vCPUs (AMD EPYC).", "BoltzTraP2, band interpolation and Boltzmann transport, 2 runs (8 atoms): 6 s (4 bands, 98 irreducible k-points) and 7 s (6 bands, 244 irreducible k-points) on 4 vCPUs (AMD EPYC).", "Together these used 9.7 vCPU-minutes."]}}